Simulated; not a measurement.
{"formula": "MnS", "space_group": "F-43m", "property": "altermagnetism and spin splitting", "method": {"name": "r²SCAN", "program": "dft", "known_error": "Its classing of a given order agreed with a second analysis for all 137 antiferromagnets in our tests, so it is as sure as the calculated order and structure."}, "notes": ["The remaining notes are on the crystal's structure and ground state.", "r²SCAN can choose the wrong magnetic order, or give one to a crystal that really has none."], "caution": "The crystal's structure or ground state is in some doubt; see the notes after the results.", "values": {"is_altermagnet": false, "largest_spin_moment_within_a_sphere_μB": 4.12}, "measured": ["Measured: ordered moment 5 μB (β, zinc blende, for Mn).", "Measured: ordered moment 5 μB (β, for Mn, 4.7 K)."], "structure": {"cell": {"a": 5.541}, "sites": [["Mn", "4a", 0, 0, 0], ["S", "4c", 0.25, 0.25, 0.25]], "relaxed_in": "r²SCAN", "starting_structure": "a measured one from the Crystallography Open Database"}, "ground_state": {"method": "r²SCAN", "program": "dft", "energy_above_hull_meV_per_atom": 0, "magnetic_order": "antiferromagnetic"}, "notes_on_the_results": {"notes": ["In the calculated order, spins are opposed in 2/3 of the Mn–Mn pairs at 3.92 Å and in 1/3 at 5.54 Å. The real crystal's pattern can be another.", "It isn't an altermagnet, since a translation takes one spin's atoms to the other's, which makes the two spins' bands the same at every k-point. None of the orders that were searched is one.", "The remaining notes are on the crystal's structure and ground state.", "In its magnetic order, a distortion strains the crystal by up to 0.5%, which is averaged out in the structure that is given.", "Without a U, the gap in r²SCAN of a compound with moments on an open d shell can be several times too narrow."]}}